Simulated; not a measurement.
{"formula": "BaCaF5", "space_group": "Pmmm", "property": "orbital make-up of the electronic states", "method": {"name": "r²SCAN, with Löwdin's projections of the states", "program": "our DFT code", "known_error": "In our tests on 61 crystals, our DFT code and VASP agreed within 0.05 eV on a centre and 1 point on a share nine times in ten, but another choice of orbitals often changes a share by 10 to 60% of itself, and typically moves a centre by 0.1 eV, or by 0.3 for an early metal's d and 0.7 for a metal's p."}, "notes": ["Our DFT code projects the states on free atoms' orbitals, made orthogonal by Löwdin's method, and our own script averages over energy, so counts and shares are approximate.", "A shell's centre is the mean energy of the middle 80% of its filled states, over all its element's atoms, and its marks are the means around their 10% and 90% points. Its count includes its share of the bonds, so a formally empty shell has one too.", "What a shell has below the lowest energy that is counted, as in the 2s bands of N, O and F, is left out, so its count can be short.", "Energies are from the Fermi level, and states are counted down to −12 eV, or −17 for Ba 5p. A shell may have gaps between its marks, so its centre is a mean and needn't be a level. Weight in a distant band can pull a mark far out, and the centre too.", "Densities of states are of both spins, and are converged to about 5%, except beside narrow peaks and in dips. Those at the Fermi level are averaged over about 0.1 eV, so beside a steep edge they take in its tail.", "The rest of the states lies in shells that aren't named, such as most elements' outer s, or in no orbital, as between the atoms. Most metals' empty p shells aren't projected on, so their neighbours' counts and shares take in part of that weight.", "The empty d shells of Ba and Ca are projected on for the shares, and not for the counts.", "The d shells of Ba and Ca are wide enough to take in part of the neighbours' states, so their weight at the Fermi level can be too high.", "These states are calculated without spin–orbit coupling, which would split Ba 5p.", "The remaining notes are on the crystal's structure and ground state.", "r²SCAN can give a metal moments that are too large, or that the real one lacks, and can choose the wrong order."], "caution": "The crystal's structure or ground state is in some doubt; see the notes after the results.", "structure": {"cell": {"a": 4.06, "b": 6.116, "c": 8.207}, "sites": [["Ba", "1a", 0, 0, 0], ["Ba", "1c", 0, 0, 0.5], ["Ca", "2t", 0.5, 0.5, 0.2287], ["F", "2o", 0.5, 0.2848, 0], ["F", "2p", 0.5, 0.3376, 0.5], ["F", "2s", 0.5, 0, 0.2823], ["F", "4u", 0, 0.3017, 0.2492]], "relaxed_in": "r²SCAN", "starting_structure": "a calculated one from the Alexandria database"}, "values": {"filled_shells": {"Ba 5p": {"electrons_per_atom": 5.9, "centre_eV": -8.51, "lower_mark_eV": -8.7, "upper_mark_eV": -7.1}, "F 2p": {"electrons_per_atom": 5.7, "centre_eV": -1.51, "lower_mark_eV": -2.9, "upper_mark_eV": -0.5}}, "states_at_the_fermi_level_per_eV_per_atom": 0.57, "mean_states_per_eV_per_atom_in_ranges_from_the_fermi_level": {"−1.5 to 0 eV": 1.43, "−0.3 to 0 eV": 0.47, "0 to 0.3 eV": 0.24, "0 to 1.5 eV": 0.095}, "shares_at_the_fermi_level_percent": {"F 2p": 98, "Ba 5d": 1, "the rest": 1}, "states_at_the_fermi_level_per_eV_per_atom_of_its_element": {"Ba 5d": 0.025, "Ca 3d": 0.015, "F 2p": 0.77}}, "ground_state": {"method": "r²SCAN", "program": "our DFT code", "energy_above_hull_meV_per_atom": 63, "magnetic_order": "ferromagnetic", "kind_of_order_is_decided_in_this_method": false}, "notes_on_the_results": {"notes": ["Within 1.5 eV of the Fermi level the density of states, per eV and atom and averaged over about 0.1 eV, is highest (2.21) at −0.80 eV. It stays above half of that from −2.23 to −0.43 eV, which reaches beyond those 1.5 eV. Within 1.5 eV of the Fermi level it is lowest (0.000) at the upper end of that range.", "The remaining notes are on the crystal's structure and ground state.", "The crystal's relaxation began in space group P4/mmm with 7 atoms in the primitive cell, and didn't keep that symmetry.", "The magnetic order is undecided, since the lowest states are too close to rank with confidence.", "The ground state's Fermi level lies about 0.2 eV below a gap of about 0.6 eV, with 1 hole between them for every 14 atoms. The crystal's carriers and moments are those of holes in its anions' p bands. A functional without exact exchange spreads such holes too far, and so can a hybrid on the same symmetric structure. A real crystal would probably trap them, on single anions or in bonds between two, and not be a magnetic metal."]}, "run_times": {"this_property": ["Our DFT code, r²SCAN single point with density of states, 2 runs (28 atoms, 162 k-points, 704-point k-mesh for the density of states, spin-polarised): 2.6 to 3.2 min each on 16 vCPUs (AMD EPYC).", "Of these, the runs added for the analysis of the shells (methods run: r²SCAN) used 41 vCPU-minutes.", "Of these, the runs added for the analysis of the Fermi level (methods run: r²SCAN) used 51 vCPU-minutes.", "A calculation may also rest on runs that weren't added for it."]}}